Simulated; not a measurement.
{"film": "amorphous SiOₓ with x = 1.5", "guest": "Pd", "method": "Plane-wave PAW DFT in our DFT code, at Γ, in fixed periodic cells with one added atom of the guest. Many starts were proposed by a learned potential, and r²SCAN found every structure here, with a cutoff of 330 eV, coarse grids and a held total spin. Energies are single points at those structures, with a free spin and the program's search for lower electronic states, in r²SCAN, r²SCAN+rVV10 and PBEsol at 570 eV, and in HSE06 and DD-PBE0 at 510 eV. (The cutoffs are smooth, and the program's warnings quote their upper ends, 10% higher.) Another method may prefer another site, spin or path than r²SCAN's. DD-PBE0 is PBE0 with 1/ε∞ of exact exchange, here 0.39. A full shell with a wide gap was tested for a magnetic state only in r²SCAN. There is no spin–orbit coupling, and no thermal or zero-point term. A cell's highest filled and lowest empty Kohn–Sham levels are given where they lie at the guest, shifted for its images, which can put them outside the gap.", "cells": "The film is modelled by 5 periodic cells, with no surface, which were chosen from 12 for a low energy and a wide gap. Each was built from chosen groups, with no dangling bond, by Wooten, Winer and Weaire's bond switching on our own rough springs, at a chosen 2.2 g/cm³, so its chemistry is assumed, and a deposited film has more defects. The learned potential PET-MAD-S 1.6 then relaxed each, with or without a brief anneal, and kept whichever of 60 or more local disturbances lowered it, and r²SCAN+rVV10 relaxed it to zero stress. This record uses 2 of them.", "check_against_measurements": "We found no measured energy of solution or charge level to check these against. Ten ions' bonds in silica, two silicate glasses and As₂Se₃ were a mean of 3.7% from those in X-ray absorption, and mostly too long, which missed our mark of 3%. The measured ions have compensating charges nearby, which these lack, and six are in a glass of another composition.", "known_errors": "Cells scatter by a median 0.14 eV, and in 10 trials another seed's first search moved the stablest energy by a mean of 0.15 eV (each about 6% of a typical one), and at worst by 0.65 eV. In cells four times as large, 9 energies at charge +1 moved by a mean of 0.02 eV (about 1%), 16 at +2 by 0.10 eV (2%), and 10 at higher charges by 0.25 eV (5%), and at worst by 0.53 eV. About a tenth of charged sites have a potential that is centred away from the guest, and can be further off. VASP's r²SCAN, at the same structures, differed from 21 energies of solution by a mean of 0.04 eV (1.5%). A search twice as hard found a site over 0.1 eV lower for 16 of 81 charges, and ended that much higher for 3. Real films have rarer and deeper sites, and other defects, than a few small cells do, and their density may differ.", "film_alone": {"atoms_in_a_cell": {"Si": 44, "O": 66}, "density_g_per_cm3": 2.22, "r²SCAN_permittivity_at_Γ_as_a_median_of_three_cells": {"static": 4.45, "optical": 2.58}, "gap_at_Γ_eV": {"r²SCAN": 3.25, "r²SCAN+rVV10": 3.2, "PBEsol": 2.83, "HSE06": 4.02, "DD-PBE0": 5.84}}, "definitions": "An energy of solution is that of moving one atom from its own crystal (fcc Pd, relaxed in each semilocal method on a dense mesh), or from the vacuum, to the lowest site found in a cell. Any electrons go to or from the middle of that method's gap. A real contact sets another Fermi level, and each eV higher adds the charge × 1 eV, so a negative energy needn't mean that the metal dissolves. A charge is the whole cell's, and needn't be the guest's oxidation state. Its images are corrected by Kumagai and Oba's scheme. Charges from −1 to +2 were tried. A learned potential relaxed over 100 starts in a cell, in its voids and its bonds, and at each charge r²SCAN relaxed the lowest few and some others. The guest replaces no atom, so a slow reaction with the film could end lower. A charge has values only if r²SCAN leaves no loose electron, hole or spin in the film in at least half of the cells, though the film's own bonds may take up or give a pair of electrons. A level under 0 or over the gap lies in a band. Two of the film's atoms count as bonded up to 0.33 Å over their covalent radii's sum, unless both are Si, Ge, B or P and they share two or more N, O or C neighbours. A bond is listed as broken or made only if their distance also changes by over 0.5 Å, and a metal's contacts with metals, Si or Ge aren't listed.", "stablest_charge_at_mid-gap": {"r²SCAN": "0", "r²SCAN+rVV10": "0", "PBEsol": "0", "HSE06": "0", "DD-PBE0": "0"}, "its_mean_energy_of_solution_eV": {"from_its_crystal": {"r²SCAN": 0.94, "r²SCAN+rVV10": 0.93, "PBEsol": 1.03}, "from_the_free_atom": {"r²SCAN": -3.16, "r²SCAN+rVV10": -3.51, "PBEsol": -3.42, "HSE06": -2.18, "DD-PBE0": -1.91}}, "references'_moments_μB": {"an_atom_of_its_crystal": {"r²SCAN": 0.4, "r²SCAN+rVV10": 0.4, "PBEsol": 0.2}}, "mean_charge_levels_over_the_valence_edge_eV": {"r²SCAN": {"+2/+1": -0.24, "+1/0": 0.32, "0/−1": 2.86}, "r²SCAN+rVV10": {"+2/+1": -0.24, "+1/0": 0.32, "0/−1": 2.83}, "PBEsol": {"+2/+1": -0.37, "+1/0": 0.14, "0/−1": 2.3}, "HSE06": {"+2/+1": 0.26, "+1/0": 0.68, "0/−1": 3.38}, "DD-PBE0": {"+2/+1": 1.26, "+1/0": 1.61, "0/−1": 4.54}}, "methods_agree_on": {"the_stablest_charge": true, "the_sign_from_its_crystal": true, "the_sign_from_the_free_atom": true}, "by_charge": {"−1": {"mean_from_its_crystal_eV": {"r²SCAN": 2.17, "r²SCAN+rVV10": 2.16, "PBEsol": 1.91}, "mean_from_the_free_atom_eV": {"r²SCAN": -1.93, "r²SCAN+rVV10": -2.28, "PBEsol": -2.53, "HSE06": -0.81, "DD-PBE0": -0.29}, "r²SCAN_lowest_sites": {"cell 1": {"from_its_crystal_eV": 2.56, "the_same_in_VASP_6.6.1_eV": 2.57, "charge_correction_in_that_eV": 0.35, "film's_bonds_changed": "none", "neighbours_Å": "Si 2.33, Si 2.52, O 2.63, Si 2.71, Si 2.72, Si 2.78, Si 2.81, Si 2.87", "cell's_moment_μB": 1.0, "guest's_Hirshfeld_moment_μB": 0.17, "highest_filled_level": {"over_the_film's_valence_edge_eV": 3.0, "share_on_the_guest": 0.21}, "lowest_empty_level": {"over_the_film's_valence_edge_eV": 3.52, "share_on_the_guest": 0.21}, "atoms_within_3.6_Å_of_the_guest_xyz": "Si 1.32 -0.80 -1.74; Si 1.54 -1.96 0.36; O 1.20 0.80 2.21; Si -2.52 0.97 0.29; Si -0.70 -2.50 0.79; Si 2.36 -0.11 1.47; O 0.20 2.47 -1.27; Si -2.41 -0.91 -1.12; Si 0.91 1.41 -2.33; O -1.78 -2.30 -0.47; O -2.23 0.60 1.87; Si -1.40 2.60 -0.93; O -1.28 -1.90 2.22; O 3.16 0.92 0.48; O -1.99 -0.47 -2.67; O 0.56 -1.81 -2.81"}, "cell 2": {"from_its_crystal_eV": 1.78, "charge_correction_in_that_eV": 0.37, "film's_bonds_changed": {"broken": {"Si–Si": 2}, "made": {"Si–Si": 1}}, "neighbours_Å": "Si 2.31, Si 2.35, Si 2.39, Si 2.50", "cell's_moment_μB": 1.0, "guest's_Hirshfeld_moment_μB": 0.27, "highest_filled_level": {"over_the_film's_valence_edge_eV": 2.24, "share_on_the_guest": 0.26}, "lowest_empty_level": {"over_the_film's_valence_edge_eV": 3.11, "share_on_the_guest": 0.27}, "atoms_within_3.6_Å_of_the_guest_xyz": "Si -1.03 -1.56 1.36; Si 1.25 -1.97 0.32; Si 2.17 0.79 -0.63; Si -2.39 0.72 0.13; O 0.11 -2.78 1.24; O 0.72 1.92 2.27; Si 1.93 2.29 1.20; O 1.49 -2.70 -1.11; O 2.23 1.46 -2.16; O -2.43 -2.27 0.88; O -2.52 2.38 0.34; O -3.31 0.26 -1.21"}}}, "0": {"mean_from_its_crystal_eV": {"r²SCAN": 0.94, "r²SCAN+rVV10": 0.93, "PBEsol": 1.03}, "mean_from_the_free_atom_eV": {"r²SCAN": -3.16, "r²SCAN+rVV10": -3.51, "PBEsol": -3.42, "HSE06": -2.18, "DD-PBE0": -1.91}, "r²SCAN_lowest_sites": {"cell 1": {"from_its_crystal_eV": 0.96, "the_same_in_VASP_6.6.1_eV": 0.97, "film's_bonds_changed": {"broken": {"Si–Si": 2, "Si–O": 1}, "made": {"Si–O": 1}}, "neighbours_Å": "Si 2.21, Si 2.23, O 2.48", "cell's_moment_μB": 0, "highest_filled_level": {"over_the_film's_valence_edge_eV": 0.6, "share_on_the_guest": 0.49}, "atoms_within_3.6_Å_of_the_guest_xyz": "Si -0.41 0.92 -1.96; Si -1.90 -1.04 -0.49; O 1.81 -1.19 1.21; O -1.83 -1.64 1.04; O 0.44 0.34 2.79; O 1.07 0.98 -2.73; O -1.07 2.41 -1.90; Si 1.74 -0.62 2.74; O -2.02 2.53 0.67; O 1.69 -1.61 -2.37; O -1.36 0.14 -3.07; O -3.48 -0.52 -0.65"}, "cell 2": {"from_its_crystal_eV": 0.91, "film's_bonds_changed": {"broken": {"Si–Si": 1}}, "neighbours_Å": "O 2.20, Si 2.21, Si 2.23", "cell's_moment_μB": 0, "atoms_within_3.6_Å_of_the_guest_xyz": "O 1.50 0.88 1.35; Si -2.04 -0.15 -0.85; Si -0.25 -2.19 0.33; O -2.21 1.52 -0.94; Si 2.75 1.15 0.25; Si 1.50 -0.19 2.65; Si -0.33 -1.64 2.65; O 1.08 -2.98 -0.18; O -1.48 -3.11 -0.23; O -2.47 -0.79 -2.31; Si 3.22 -0.54 -1.40"}}}, "+1": {"mean_from_its_crystal_eV": {"r²SCAN": 2.23, "r²SCAN+rVV10": 2.21, "PBEsol": 2.3}, "mean_from_the_free_atom_eV": {"r²SCAN": -1.86, "r²SCAN+rVV10": -2.23, "PBEsol": -2.15, "HSE06": -0.85, "DD-PBE0": -0.6}, "r²SCAN_lowest_sites": {"cell 1": {"from_its_crystal_eV": 2.02, "the_same_in_VASP_6.6.1_eV": 2.05, "charge_correction_in_that_eV": 0.31, "film's_bonds_changed": {"broken": {"Si–Si": 1, "Si–O": 1}, "made": {"Si–O": 1}}, "neighbours_Å": "Si 2.22, Si 2.31, O 2.54, O 2.60", "cell's_moment_μB": 1.0, "guest's_Hirshfeld_moment_μB": 0.25, "lowest_empty_level": {"over_the_film's_valence_edge_eV": 0.4, "share_on_the_guest": 0.27}, "atoms_within_3.6_Å_of_the_guest_xyz": "Si 0.22 -2.07 -0.77; Si -2.08 -0.93 0.37; O -1.19 2.14 -0.68; O -0.26 1.05 2.37; O -2.79 0.51 0.70; Si 2.12 -1.16 -1.91; O 0.49 -3.17 0.40; Si -2.72 1.85 -0.23; O 2.86 -0.42 1.75; O 3.23 -0.62 -0.84; O -2.85 -1.70 -0.84; O -0.73 -2.76 -1.90; O -0.79 0.35 -3.40; O 0.69 2.29 -2.60; O 1.82 -0.04 -3.03; Si 0.94 2.15 2.71; Si -1.81 -1.91 2.44; Si -1.08 0.08 3.42; Si -0.41 3.11 -1.76"}, "cell 2": {"from_its_crystal_eV": 2.45, "charge_correction_in_that_eV": 0.3, "film's_bonds_changed": {"broken": {"Si–Si": 1}}, "neighbours_Å": "O 2.19, Si 2.20, Si 2.24", "cell's_moment_μB": 1.0, "guest's_Hirshfeld_moment_μB": 0.13, "atoms_within_3.6_Å_of_the_guest_xyz": "O 1.68 0.77 1.18; Si -1.91 -0.03 -1.09; Si -0.15 -2.23 0.19; O -2.11 1.60 -1.22; Si -0.14 -1.68 2.53; Si 1.71 -0.25 2.51; Si 2.91 1.08 0.06; O 1.16 -2.87 -0.50; O -1.40 -3.11 -0.36; O -1.59 2.88 1.09; O -2.33 -0.78 -2.47"}}}, "+2": {"mean_from_its_crystal_eV": {"r²SCAN": 4.1, "r²SCAN+rVV10": 4.05, "PBEsol": 4.08}, "mean_from_the_free_atom_eV": {"r²SCAN": 0.01, "r²SCAN+rVV10": -0.39, "PBEsol": -0.36, "HSE06": 0.9, "DD-PBE0": 1.07}, "r²SCAN_lowest_sites": {"cell 1": {"from_its_crystal_eV": 3.69, "the_same_in_VASP_6.6.1_eV": 3.76, "charge_correction_in_that_eV": 1.24, "film's_bonds_changed": {"broken": {"Si–Si": 1, "Si–O": 1}, "made": {"Si–O": 2}}, "neighbours_Å": "Si 2.16, Si 2.39, O 2.45", "cell's_moment_μB": 0, "lowest_empty_level": {"over_the_film's_valence_edge_eV": 0.67, "share_on_the_guest": 0.21}, "atoms_within_3.6_Å_of_the_guest_xyz": "Si -0.11 -2.15 -0.22; Si 1.79 -0.90 -1.31; O -1.36 2.02 -0.23; O -0.54 1.10 2.84; O 1.69 0.08 -2.61; O -0.95 0.36 -2.96; O -2.95 0.41 1.12; O 3.10 -0.65 -0.37; O 0.46 2.34 -2.17; O -1.07 -2.86 -1.30; O 0.28 -3.19 0.93; Si 0.51 1.06 -3.16; Si -2.90 1.77 0.25; Si -0.67 3.09 -1.30; O 2.68 -0.38 2.24; Si -3.16 -1.19 1.10"}, "cell 2": {"from_its_crystal_eV": 4.51, "charge_correction_in_that_eV": 1.27, "film's_bonds_changed": {"broken": {"Si–Si": 2}, "made": {"Si–O": 1}}, "neighbours_Å": "Si 2.14, O 2.14, Si 2.26, Si 2.93", "cell's_moment_μB": 0, "lowest_empty_level": {"over_the_film's_valence_edge_eV": 0.38, "share_on_the_guest": 0.2}, "atoms_within_3.6_Å_of_the_guest_xyz": "Si -1.42 0.17 -1.58; O 1.81 0.59 0.99; Si -0.04 -2.26 -0.02; Si -0.03 -1.76 2.35; Si 1.92 -0.39 2.35; O -1.99 1.69 -1.64; O 1.33 -2.75 -0.70; O -1.20 2.80 0.74; Si 2.99 0.96 -0.16; O -1.22 -3.15 -0.64; O -2.02 -0.78 -2.71; O -0.88 1.70 3.03"}}}}, "run_times": ["relaxations with a learned potential, and not DFT, 16 runs (111 atoms): 3 to 26 s each on one shared H100.", "relaxations at each charge, in r²SCAN at the searches' cutoff, in our DFT code, 2 runs (111 atoms): 144 to 145 s each on one H100.", "single points in r²SCAN, then r²SCAN+rVV10, then PBEsol, with the search for lower states, in our DFT code, 10 runs (110 to 111 atoms): 56 to 287 s each on 8 vCPUs (AMD EPYC, AMD EPYC 9755).", "single points in HSE06, then DD-PBE0, with the search for lower states, in our DFT code, 2 runs (110 atoms): 13 to 14 s each on one H200.", "relaxations at each charge, in r²SCAN at the searches' cutoff, in our DFT code (111 atoms): 572 s on 4 vCPUs (AMD EPYC 9755).", "single points in HSE06, then DD-PBE0, with the search for lower states, in our DFT code, 8 runs (111 atoms): 24 to 37 s each on one H100.", "relaxations of the film with the guest taken out, in r²SCAN at the searches' cutoff, in our DFT code, 2 runs (110 atoms): 237 to 477 s each on 4 vCPUs (AMD EPYC 9755).", "single points in r²SCAN, with the search for lower states, in our DFT code, 2 runs (110 atoms): 94 to 145 s each on 8 vCPUs (AMD EPYC 9755).", "the free atom in r²SCAN, in our DFT code (1 atoms): 465 s on 8 vCPUs (AMD EPYC).", "the free atom in r²SCAN+rVV10, in our DFT code (1 atoms): 400 s on 8 vCPUs (AMD EPYC).", "the free atom in PBEsol, in our DFT code (1 atoms): 123 s on 8 vCPUs (AMD EPYC).", "the free atom in HSE06, in our DFT code (1 atoms): 120 s on 8 vCPUs (AMD EPYC).", "the free atom in DD-PBE0, in our DFT code (1 atoms): 162 s on 8 vCPUs (AMD EPYC 9755).", "the guest's own crystal, relaxed in r²SCAN, in our DFT code (1 atoms): 10 s on 8 vCPUs (AMD EPYC).", "the guest's own crystal, relaxed in r²SCAN+rVV10, in our DFT code (1 atoms): 13 s on 8 vCPUs (AMD EPYC).", "the guest's own crystal, relaxed in PBEsol, in our DFT code (1 atoms): 11 s on 8 vCPUs (AMD EPYC)."]}